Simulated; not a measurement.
{"formula": "RhSe2", "space_group": "Pa-3", "property": "relaxed structure and ground state", "method": {"name": "LDA", "program": "dft", "in_general": "The crystal is relaxed with density functional theory in a plane-wave PAW code, using LDA, the local density approximation, with spin. DFT starts from a learned potential's guess (PET-MAD or PET-OMat) where that lies near the starting structure, and from the starting structure too where the guess goes far. A few collinear magnetic orders are tried wherever a moment survives, and the relaxation keeps the starting symmetry unless such an order lowers it. All this is at 0 K, for perfectly ordered crystals, without zero-point energy, spin–orbit coupling, a Hubbard U or long-range dispersion forces.", "caveats": ["Its PAW files were made for PBE, and in tests two programs' LDA formation energies typically differed by 0.01 eV per atom, and by 0.02 in oxides."]}, "values": {"volume_Å3_per_atom": 17.54, "density_g_per_cm3": 8.23, "formation_energy_eV_per_atom": -0.477, "band_gap_eV": 0.0, "magnetic_order": "none"}, "structure": {"cell": {"a": 5.948}, "sites": [["Rh", "4a", 0, 0, 0], ["Se", "8c", 0.3753, 0.3753, 0.3753]], "relaxed_in": "LDA", "starting_structure": "a calculated one from the Materials Project", "before_relaxation": {"space_group": "Pa-3", "cell": {"a": 6.05}, "sites": [["Rh", "4a", 0, 0, 0], ["Se", "8c", 0.3773, 0.3773, 0.3773]]}}, "notes_on_the_results": {"notes": ["Relaxed RhSe₂: space group Pa-3, 12 atoms in the primitive cell, 17.54 Å³ per atom, 8.23 g/cm³", "Neighbours: Rh has 6 Se at 2.47 Å [RhSe₆ octahedron, angles 85 to 95°]. Se has 3 Rh at 2.47 Å and 1 Se at 2.57 Å.", "Formation energy: −0.477 eV per atom, from fcc Rh (space group Fm-3m) and trigonal Se (space group P3_121).", "Magnetism: no moments. No lower state came from starting with parallel or opposed spins.", "Band gap (LDA): none, so it is a metal. The density of states at the Fermi level, averaged over about 0.1 eV, is 0.77 per eV per atom."]}, "run_times": {"this_calculation": ["LDA single point, 7 runs (12 atoms): from 5 s (54 k-points, spin-polarised) to 10 s (250 k-points, spin-polarised, light settings) on 4 vCPUs (AMD EPYC), summing to 50 s.", "LDA single point, 4 runs (spin-polarised, light settings): from 9 s (12 atoms, 250 k-points) to 39 s (24 atoms, 128 k-points) on 16 vCPUs (AMD EPYC), summing to 78 s.", "LDA relaxation (12 atoms, 250 k-points, 4 steps): 17 s on 4 vCPUs (AMD EPYC).", "LDA single point with band energies (12 atoms, 250 k-points, bands at 69 k-points): 11 s on 4 vCPUs (AMD EPYC).", "Together these used 26 vCPU-minutes."]}}